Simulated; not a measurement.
{"formula": "C14H14O3S", "space_group": "P-1", "property": "spin–orbit splittings at the band edges", "method": {"name": "r²SCAN with spin–orbit coupling", "program": "dft", "known_error": "In our tests on 11 semiconductors with no atom heavier than tellurium, r²SCAN's split-off energies were typically 5% under the measured ones (in Carrier and Wei, arXiv:cond-mat/0403409), while its gaps are usually too narrow, and its spin splittings have had only one test against measurement (Sakano et al., arXiv:1205.3005)."}, "notes": ["The bands, and so the gap, were made self-consistent with spin–orbit coupling, with no atom moved.", "The crystal has an inversion, which with time reversal keeps every level twofold, so no band's spins are split.", "Coordinates of k are in the reciprocal axes of the conventional cell.", "The remaining notes are on the crystal's structure and ground state.", "In a crystal of molecules, the gap in r²SCAN+rVV10 was typically 35 to 45% narrower than by G₀W₀ in our tests."], "structure": {"cell": {"a": 6.862, "b": 8.09, "c": 10.791, "alpha": 78.54, "beta": 84.48, "gamma": 84.99}, "sites": [["C", "2i", 0.0206, 0.2542, 0.0384], ["C", "2i", 0.0421, 0.7211, 0.7289], ["C", "2i", 0.0544, 0.7688, 0.0732], ["C", "2i", 0.0677, 0.1766, 0.831], ["C", "2i", 0.1096, 0.6869, 0.8606], ["C", "2i", 0.1279, 0.6814, 0.5004], ["C", "2i", 0.1477, 0.6084, 0.6418], ["C", "2i", 0.2229, 0.2199, 0.0494], ["C", "2i", 0.2613, 0.8277, 0.4606], ["C", "2i", 0.2686, 0.1452, 0.8424], ["C", "2i", 0.2901, 0.6094, 0.8847], ["C", "2i", 0.3448, 0.1686, 0.9519], ["C", "2i", 0.367, 0.5837, 0.6557], ["C", "2i", 0.4303, 0.5603, 0.7883], ["H", "2i", 0.0059, 0.1577, 0.7464], ["H", "2i", 0.0242, 0.277, 0.5174], ["H", "2i", 0.0618, 0.8554, 0.6894], ["H", "2i", 0.088, 0.4841, 0.6675], ["H", "2i", 0.1149, 0.2933, 0.2681], ["H", "2i", 0.1757, 0.5828, 0.4457], ["H", "2i", 0.2096, 0.7442, 0.0851], ["H", "2i", 0.1959, 0.948, 0.4814], ["H", "2i", 0.2886, 0.2386, 0.1323], ["H", "2i", 0.3207, 0.847, 0.362], ["H", "2i", 0.3376, 0.5813, 0.9801], ["H", "2i", 0.3623, 0.1017, 0.7669], ["H", "2i", 0.4319, 0.4788, 0.6123], ["H", "2i", 0.5009, 0.1469, 0.9619], ["O", "2i", 0.3557, 0.2726, 0.5151], ["O", "2i", 0.4008, 0.4974, 0.1918], ["O", "2i", 0.4764, 0.8962, 0.6376], ["S", "2i", 0.4666, 0.7723, 0.5586]], "relaxed_in": "r²SCAN+rVV10", "starting_structure": "a measured one from the Crystallography Open Database"}, "values": {"r²SCAN_gap_without_the_coupling_eV": 2.83, "r²SCAN_gap_with_the_coupling_eV": 2.83, "valence_top_at": "near k = (0, 0.04, −0.42)", "conduction_bottom_at": "near k = (0.08, 0.17, 0.54)", "valence_spin_splitting_meV": 0, "valence_spin_splitting_coefficient_α_eV_Å": 0, "conduction_spin_splitting_meV": 0, "conduction_spin_splitting_coefficient_α_eV_Å": 0}, "ground_state": {"method": "r²SCAN+rVV10", "program": "dft", "energy_above_hull_meV_per_atom": 191, "magnetic_order": "none"}, "notes_on_the_results": {"notes": ["Without the coupling, neither edge is a threefold level that lies clear of the other bands, so no split-off energy is given.", "The remaining notes are on the crystal's structure and ground state.", "Its volume ends 6% smaller than in the measured structure from which it began. The calculation leaves out thermal and zero-point expansion."]}, "run_times": {"this_property": ["r²SCAN single point, 2 runs (64 atoms): 15 s (18 k-points) and 22 s (72 k-points) on 16 vCPUs (Intel Xeon).", "r²SCAN single point with band energies, 2 runs (64 atoms, 18 k-points): 35 s (bands at 45 k-points) and 42 s (bands at 95 k-points) on 16 vCPUs (Intel Xeon).", "r²SCAN+SOC single point with band energies (64 atoms, 18 k-points, with a search for the band edges over many further k-points): 17 s on 16 vCPUs (AMD EPYC).", "Together these used 35 vCPU-minutes."]}}